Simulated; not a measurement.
{"formula": "Ca2Sn", "space_group": "Pnma", "property": "point defect", "of": {"defect": "Na on Ca's site", "site": ["Ca", "4c", 0.1574, 0.25, 0.5715]}, "method": {"name": "HSE06 supercell at one k-point, with the atoms held where r²SCAN left them after a search in PBEsol, and corrected for its size", "program": "VASP 6.6.1, with our DFT code for the band gap and the permittivities, and pydefect 0.10.1 for the correction"}, "notes": ["Only the nearest neighbours are listed, so longer bonds may be left out.", "A shallow level's depth isn't the hybrid's own, since the model takes its mass and permittivity from the study in r²SCAN."], "caution": "Some of these results are doubtful; see the notes after them.", "structure": {"cell": {"a": 7.926, "b": 5.067, "c": 9.532}, "sites": [["Ca", "4c", 0.0216, 0.25, 0.1839], ["Ca", "4c", 0.1574, 0.25, 0.5715], ["Sn", "4c", 0.2508, 0.25, 0.8921]], "relaxed_in": "r²SCAN", "starting_structure": "a calculated one from the Materials Project"}, "values": {"host_band_gap_eV": 0.39, "stable_charges": [0, -1], "transition_levels": [{"charges": "0/-1", "above_valence_band_eV": 0.0, "below_conduction_band_eV": 0.39, "kind": "shallow acceptor"}]}, "ground_state": {"method": "r²SCAN", "program": "our DFT code", "energy_above_hull_meV_per_atom": 0, "magnetic_order": "none"}, "notes_on_the_results": {"notes": ["Charges from +1 to −1 were calculated, in a supercell of 48 atoms whose images lie 12.4 Å apart. There, at one mean-value k-point, away from Γ, VASP relaxed nine defect structures with PBEsol, and then, with r²SCAN, the best at each charge that the defect held. A relaxation stops, often at its first step in the second functional, once it is predicted to gain under 4 meV more in the first or 8 meV in the second, and that gain is counted. One that runs out of steps may have up to 50 meV left. The size correction (after Kumagai and Oba) uses a static permittivity of 22 to 26 by axis, from our DFT code's perturbation theory with r²SCAN. That functional gives this crystal a direct gap of only 0.31 eV, so the permittivity is a rough one, from a coarse k-mesh that avoids the points of high symmetry. Of two sites it is on the one that is lowest at a charge of −1, by 0.05 eV in PBEsol. Its other charges were started only there, and on another site its levels may differ.", "VASP then ran HSE06 on two of the defect's structures and on the perfect cell, with the atoms held. Those are the states that were stable in r²SCAN or might become so, and the hybrid hasn't tested any other charge. The valence-band top is the perfect cell's highest level, moved by r²SCAN's step from its k-point to the true top, and the gap of 0.4 eV is HSE06's by our DFT code. These values leave out spin–orbit coupling, which hardly changes the ground state's gap.", "As the Fermi level rises through the gap, the defect's charge goes from 0 to −1. (0/−1) is shallow: no deeper state of its hole was found, and a hydrogen-like model with a calculated band mass of 0.36 free-electron masses binds it by under 0.01 eV. No positive state was found to be stable in the gap.", "Counting from the valence-band top, the study from r²SCAN's energies, in the same gap, has (0/−1) shallow, under 0.01 eV from the valence-band top by a hydrogen-like model.", "At a charge of −1, it has 4 Sn at 3.17 to 3.25 Å and 8 Ca at 3.63 to 3.75 Å, where Ca had 4 Sn at 3.14 to 3.24 Å and 8 Ca at 3.72 to 3.85 Å.", "In HSE06 some of the charge is in a band at a charge of 0, so that state is left out.", "These further numbers aren't settled. A state at a charge of 0 isn't counted, since some of the charge is in a band. If it is counted, then by HSE06's own states, at 0 and −1, (0/−1) lies 0.04 eV above the valence-band top. The energy of so spread a hole depends on the cell. At its one k-point, the perfect crystal's highest filled level lies 0.17 eV below the valence-band top, and the hole gains up to 0.09 eV by exchange with itself.", "The remaining notes are on the crystal's structure and ground state.", "In r²SCAN, a gap as narrow as this crystal's is often half the real one, or less."], "on_the_method": {"known_error": "Only two deep acceptors' levels were checked, which were 0.06 and 0.13 eV deeper than measured."}}, "run_times": {"this_property": ["Our DFT code, r²SCAN single point (12 atoms, 45 k-points): 11 s on 4 vCPUs (AMD EPYC).", "Our DFT code, HSE06 single point with band energies (12 atoms, 54 k-points, bands at 3 k-points): 4.5 min on 16 vCPUs (AMD EPYC).", "Our DFT code, r²SCAN single point with band energies (12 atoms, 54 k-points, bands at 4 k-points): 12 s on 4 vCPUs (AMD EPYC).", "Our DFT code, r²SCAN DFPT permittivity and Born charges with their ground state (12 atoms, 45 k-points): 3.5 min on 16 vCPUs (AMD EPYC).", "Our DFT code, r²SCAN DFPT Γ-point phonons with their ground state (12 atoms, 45 k-points): 17 min on 16 vCPUs (AMD EPYC).", "pydefect, finite-size charge corrections, 9 runs: 1 to 3 s each on 4 vCPUs (AMD EPYC), summing to 18 s.", "Its runs, timed or not, include those on the perfect crystal, and the semilocal search for the defect's structures."]}}